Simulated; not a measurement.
{"formula": "RhO(PO4)", "space_group": "C2/c", "property": "orbital make-up of the electronic states", "method": {"name": "r²SCAN, with Löwdin's projections of the states", "program": "our DFT code", "known_error": "In our tests on 61 crystals, our DFT code and VASP agreed within 0.05 eV on a centre and 1 point on a share nine times in ten, but another choice of orbitals often changes a share by 10 to 60% of itself, and typically moves a centre by 0.1 eV, or by 0.3 for an early metal's d and 0.7 for a metal's p."}, "notes": ["Our DFT code projects the states on free atoms' orbitals, made orthogonal by Löwdin's method, and our own script averages over energy, so counts and shares are approximate.", "A shell's centre is the mean energy of the middle 80% of its filled states, over all its element's atoms, and its marks are the means around their 10% and 90% points. Its count includes its share of the bonds, so a formally empty shell has one too.", "What a shell has below the lowest energy that is counted, as in the 2s bands of N, O and F, is left out, so its count can be short.", "Energies are from the Fermi level, and states are counted down to −12 eV. A shell may have gaps between its marks, so its centre is a mean and needn't be a level. Weight in a distant band can pull a mark far out, and the centre too.", "Densities of states are of both spins, and are converged to about 5%, except beside narrow peaks and in dips. Those at the Fermi level are averaged over about 0.1 eV, so beside a steep edge they take in its tail.", "The rest of the states lies in shells that aren't named, such as most elements' outer s, or in no orbital, as between the atoms. Most metals' empty p shells aren't projected on, so their neighbours' counts and shares take in part of that weight.", "The remaining notes are on the crystal's structure and ground state.", "Without a U, r²SCAN can turn an insulating oxide or halide with moments into a metal.", "r²SCAN can give a metal moments that are too large, or that the real one lacks, and can choose the wrong order."], "caution": "The crystal's structure or ground state is in some doubt; see the notes after the results.", "values": {"filled_shells": {"Rh 4d": {"electrons_per_atom": 6.7, "centre_eV": -4.06, "lower_mark_eV": -7.6, "upper_mark_eV": -0.6}, "P 3p": {"electrons_per_atom": 1.0, "centre_eV": -5.69, "lower_mark_eV": -7.4, "upper_mark_eV": -2.5}, "O 2p": {"electrons_per_atom": 4.8, "centre_eV": -3.6, "lower_mark_eV": -7.3, "upper_mark_eV": -1.0}}, "states_at_the_fermi_level_per_eV_per_atom": 0.28, "mean_states_per_eV_per_atom_in_ranges_from_the_fermi_level": {"−1.5 to 0 eV": 0.58, "−0.3 to 0 eV": 0.38, "0 to 0.3 eV": 0.33, "0 to 1.5 eV": 0.19}, "shares_at_the_fermi_level_percent": {"O 2p": 58, "Rh 4d": 39, "the rest": 2}, "states_at_the_fermi_level_per_eV_per_atom_of_its_element": {"Rh 4d": 0.78, "P 3p": 0.009, "O 2p": 0.23}}, "structure": {"cell": {"a": 6.506, "b": 8.069, "c": 6.95, "beta": 115.47}, "sites": [["Rh", "4a", 0, 0, 0], ["P", "4e", 0, 0.3228, 0.25], ["O", "4e", 0, 0.9196, 0.25], ["O", "8f", 0.1136, 0.2166, 0.1386], ["O", "8f", 0.1809, 0.4347, 0.4155]], "relaxed_in": "r²SCAN", "starting_structure": "a calculated one from the Open Quantum Materials Database"}, "ground_state": {"method": "r²SCAN", "program": "our DFT code", "energy_above_hull_meV_per_atom": 91, "magnetic_order": "ferromagnetic"}, "notes_on_the_results": {"notes": ["Within 1.5 eV of the Fermi level the density of states, per eV and atom and averaged over about 0.1 eV, is highest (0.85) at −1.40 eV. Within 1.5 eV of the Fermi level it is lowest (0.002) at the upper end of that range.", "The remaining notes are on the crystal's structure and ground state.", "The ground state leaves out spin–orbit coupling, which is strong on Rh, and can change or remove the moments, and with them the order and any gap."]}, "run_times": {"this_property": ["Our DFT code, r²SCAN single point with density of states (14 atoms, 384 k-points, 2,156-point k-mesh for the density of states, spin-polarised): 67 s on 16 vCPUs (AMD EPYC)."]}}